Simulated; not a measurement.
{"formula": "Ca2Ti3O8", "space_group": "C2/m", "property": "point defect", "of": {"defect": "Ti vacancy", "site": ["Ti", "4h", 0, 0.2662, 0.5]}, "method": {"name": "r²SCAN supercell at one k-point, searched from several starting structures in PBEsol, corrected for its size, and set against HSE06's band edges", "program": "VASP 6.6.1, with our DFT code for the band edges and the permittivity, and pydefect 0.10.1 for the correction", "known_error": "This sort of defect wasn't checked systematically, but donors' levels deeper than 0.1 eV were 0.4 eV from measured ones on average, and anion vacancies' 0.6 eV; formation energies were 0.5 eV off for Schottky and Frenkel pairs, nearly all in halides, and a like calculation of neutral oxygen vacancies was 0.8 eV off."}, "notes": ["The remaining notes are on the crystal's structure and ground state.", "In a wide-gap oxide of Ti, V, Nb, Ta, Mo or W, the gap in r²SCAN is typically 0 to 15% below the measured edge of absorption, by our tests."], "caution": "Some of these results are doubtful; see the notes after them.", "structure": {"cell": {"a": 11.134, "b": 6.07, "c": 5.05, "beta": 110.51}, "sites": [["Ca", "4i", 0.2747, 0, 0.8382], ["Ti", "2a", 0, 0, 0], ["Ti", "4h", 0, 0.2662, 0.5], ["O", "4i", 0.0994, 0, 0.4054], ["O", "4i", 0.3965, 0, 0.548], ["O", "8j", 0.1037, 0.2201, 0.8933]], "relaxed_in": "r²SCAN", "starting_structure": "a calculated one from the Materials Project"}, "values": {"host_band_gap_eV": 4.42, "stable_charges": null, "transition_levels": [{"charges": "+4/+3", "above_valence_band_eV": 0.6, "below_conduction_band_eV": 3.82}, {"charges": "+3/+2", "above_valence_band_eV": null, "below_conduction_band_eV": null}, {"charges": "+2/-1", "above_valence_band_eV": null, "below_conduction_band_eV": null}, {"charges": "-1/-2", "above_valence_band_eV": null, "below_conduction_band_eV": null}, {"charges": "-2/-4", "above_valence_band_eV": null, "below_conduction_band_eV": null}], "formation_energy_with_fermi_level_at_valence_band_top_eV": {"+4": 1.05, "+3": 1.65, "+2": null, "+1": 4.19, "0": 5.55, "-1": 6.71, "-2": null, "-3": 11.12, "-4": 12.7}, "formation_energy_with_fermi_level_in_mid_gap_eV": null, "growth_for_these_energies": {"favours_the_defect": "most", "chemical_potentials_from_elements_at_0_K_eV": {"Ti": -7.83}, "in_equilibrium_with": ["the phases into which the crystal would decompose, in its place", "O₂ gas at 1000 K and 1 bar", "solid CaTi₂O₅ (structure by analogy)", "solid CaTiO₃ from the Materials Project"]}, "opposite_growth": {"chemical_potentials_from_elements_at_0_K_eV": {"Ti": -1.58}, "in_equilibrium_with": ["the phases into which the crystal would decompose, in its place", "solid CaTi₂O₅ (structure by analogy)", "solid CaTiO₃ from the Materials Project", "solid Ti₄O₇ from the Materials Project"], "adds_to_formation_energy_eV": 6.25}, "unpaired_electrons": {"+4": 2, "+3": 1, "+2": 0, "-1": 1, "-2": 0, "-4": 0}}, "ground_state": {"method": "r²SCAN", "program": "our DFT code", "energy_above_hull_meV_per_atom": 9, "magnetic_order": "none"}, "notes_on_the_results": {"notes": ["Charges from +4 to −4 were calculated, in a supercell of 78 atoms whose images lie 10.1 Å apart. There, at one mean-value k-point, away from Γ, VASP relaxed 81 defect structures with PBEsol, and then, with r²SCAN, the best at each charge that the defect held. A relaxation stops, often at its first step in the second functional, once it is predicted to gain under 4 meV more in the first or 8 meV in the second, and that gain is counted. One that runs out of steps may have up to 50 meV left. The size correction (after Kumagai and Oba) uses a static permittivity of 11 to 65 by axis. Of two sites it is on the one that is lowest at a charge of −4, by 0.55 eV in PBEsol. Its other charges were started only there, and on another site its levels may differ.", "Aligned by the mean electrostatic potential, HSE06's valence-band top lies 0.67 eV below r²SCAN's, and its conduction-band bottom 0.53 eV above r²SCAN's, whose gap is 3.22 eV with the supercell's settings. Unless it is said below, a deep level stays put while those edges move, so its depth changes by that edge's shift.", "At a charge of −4, its 6 nearest O (at first 1.90 to 2.11 Å away) move about 0.3 Å outwards. At a charge of −1, with one unpaired electron and 93% of the atoms' spin on two O, one O atom nearby moves 1.5 Å, and then has 1 O at 1.33 Å. At a charge of +3, with one unpaired electron and 94% of the atoms' spin on four O, one O atom nearby moves 1.4 Å, and then has 1 O at 1.33 Å, while one other O atom moves 1.3 Å, and 4 atoms have between them formed 2 O–O bonds of 1.23 to 1.33 Å. At a charge of +4, with two unpaired electrons and 85% of the atoms' spin on five O, one O atom nearby moves 1.5 Å towards the site, and then has 2 O at 1.35 Å, while one other O atom moves 1.4 Å away from the site, and 5 atoms have between them formed 3 O–O bonds of 1.35 Å.", "At a charge of 0 it or the atoms near it can rearrange, but the best such structure that was found misses being stable by 0.10 eV where it comes nearest: one O atom nearby moves 1.5 Å towards the site, and then has 2 O at 1.44 to 1.48 Å.", "These energies put the crystal 9 meV per atom above its competing phases of other formulas, which is within the functional's error, so it is taken as level with them, which narrows the chemical potentials' range or fixes them.", "The following capture's numbers are only for information, and aren't settled, since the energy of one of its two charges isn't. At a charge of −1 the defect can capture an electron from the conduction-band bottom, which frees 2.28 eV. The atoms then rearrange, by 10.4 amu^½ Å in mass-weighted distance, and give 1.46 eV to phonons, so the emission peaks at 0.81 eV. Of that relaxation, 0.38 eV is the correction for the cell's size, mostly for the ions' polarisation beyond it. The motion and its forces are only those within the cell. An atom moves by 1.5 Å or more, so that distance is too long if a like site lies nearer. By the forces that set off that motion, the phonons' mean energy is 79 meV, and so the Huang–Rhys factor is 19. That makes the band 0.80 eV wide at half its height in the cold, and 0.84 eV at 300 K. The two states' parabolas cross 0.11 eV up, which is the classical barrier to capture without light. Any error in HSE06's gap passes into these energies. This capture is at the level (−1/−2), 2.14 eV above the valence-band top and 2.28 eV below the conduction-band bottom. That isn't among the levels above, since the state at a charge of −2 misses being stable by 0.14 eV where it comes nearest. In that state, its 6 nearest O (at first 1.90 to 2.11 Å away) move by up to 0.5 Å outwards and 0.3 Å inwards, and two O have formed a bond of 1.49 Å.", "At a charge of +4 at least one starting structure didn't settle, or rearranged the whole cell, and is left out. At a charge of −2 or above, the vacancy's holes can bond the anions around it in many ways. So further starting structures brought those anions together, or moved one towards the empty site. The most promising new structures, if any, were also relaxed in r²SCAN, and count where it finds them clearly lower. A still lower one isn't ruled out.", "The closed shell at a charge of +2 came out unstable beside a stable open one, from whose structure it wasn't started. So a lower form or spin of it may have been missed, and its energy and levels aren't settled. The closed shell at a charge of −2 came out unstable beside a stable open one, from whose structure it wasn't started. So a lower form or spin of it may have been missed, and its energy and levels aren't settled. That charge may be the lowest in mid-gap, so the energy there isn't settled.", "These numbers aren't settled, and are only for information. The charges that came out stable are +4, +3, −1 and −4. With the Fermi level at the valence-band top, the formation energy came out at 3.17 eV at a charge of +2 and 8.85 eV at −2. Counted from the valence-band top, the runs put the level (+3/−1) at 1.26 eV and the level (−1/−4) at 1.99 eV. In mid-gap the formation energy came out at 3.86 eV.", "O₂ is taken as no richer than at 1000 K and 1 bar, and all else is at 0 K. With the Fermi level less than 1.24 eV below the conduction-band bottom its energy is below zero, so it would form until it had pushed the Fermi level back.", "The size correction reaches 1.6 eV, so the energy at a charge of −4 is less sure. The level (+4/+3) lies inside r²SCAN's own valence band, and would leave the gap if it moved with that edge to HSE06's. By this method, the last hole at a charge of +4 is bound hardly more deeply, if at all, than one that traps itself in the perfect crystal, which gains 0.71 eV with its self-interaction avoided. So it may belong or pass to the host, and that charge may not be stable. Its structure at a charge of +2 isn't described here, and may differ by bonds that are broken or made. Each charge's spin was chosen at a k-point that splits degenerate levels, and in PBEsol unless another came close there, so a higher one may be the true one. Only the nearest neighbours are listed, so longer bonds may be left out. In such a compound of Ti, HSE06's gap may be too wide as well as too narrow, and the levels' depths err with it. The edges' error also passes into the formation energies of charged states, and of those with a shallow or localised carrier."]}, "run_times": {"this_property": ["Our DFT code, r²SCAN single point (13 atoms, 60 k-points): 7 s on 4 vCPUs (Intel Xeon 6975P-C).", "Our DFT code, HSE06 single point with band energies (13 atoms, 32 k-points, bands at 7 k-points): 51 s on 16 vCPUs (AMD EPYC).", "Our DFT code, r²SCAN single point with band energies (13 atoms, 135 k-points, bands at 4 k-points): 11 s on 4 vCPUs (AMD EPYC).", "Our DFT code, r²SCAN DFPT Γ-point phonons, permittivity and Born charges with their ground state (13 atoms, 60 k-points, further k-points of its own for the field's response): 38 s on 4 vCPUs (AMD EPYC 9R45).", "pydefect, finite-size charge corrections, 75 runs: 2 to 4 s each on 4 vCPUs, summing to 3.4 min.", "Its runs, timed or not, include those on the perfect crystal, and any on an element, but not those behind its hull of competing phases."]}}